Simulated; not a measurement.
{"material": "amorphous SiO₂/largely crystalline HfO₂ with an oxide layer of 75% Nd and 25% Sm", "family": "dipole layers between amorphous silica and largely crystalline hafnia", "design": {"dopant": "Sm", "codopant": "Nd", "share": 75}, "added_cations_1e14_per_cm2": {"Nd": 5.44, "Sm": 1.81}, "method": "Learned potentials made this structure. NEP89 quenched the two films, and PET-MAD relaxed them, and then, with every mass set to 25 u, melted the middle of the stack at 5000 K, held it at 3200 K for 4.5 ps, cooled it to 1400 K in 9 ps and then to 100 K, and relaxed it. r²SCAN in our DFT code at 500 eV (PAW, Γ point, dipole correction) then relaxed it for up to 12 steps, towards 0.12 eV/Å. Atoms tagged 0 stayed where the potentials put them, and those tagged 2 moved as one body. The undoped stacks' and crystalline oxides' values were calculated beforehand in our DFT code, with the same PAW files. A threshold shift is the vacuum step of a blank, which is the same stack with a layer of HfO₂, less this stack's. The learned potential is poor for open 4f shells, so it melted La in place of Nd, and only the DFT relaxation tells the two apart. There Nd is trivalent, with its 4f electrons held in the core, so their levels are left out of the gap. The learned potential is poor for open 4f shells, so it melted Y in place of Sm, and only the DFT relaxation tells the two apart. There Sm is trivalent, with its 4f electrons held in the core, so their levels are left out of the gap.", "check_against_measurements": "This method missed its check: for six elements, differences between mean shifts were 0.32 V off, where 0.25 was allowed and predicting no change gives 0.44. That supports a large change's direction, and not its size. The other quantities are unchecked. No measured shift was compared for Nd. No measured shift was compared for Sm.", "limits": "There is no silicon channel, gate metal or fixed charge, and the layer was put at the interface by hand. The potentials have no explicit long-range electrostatics. PET-MAD's energies favour large dipoles more than r²SCAN's do, so it probably exaggerates differences between layers. The slab's free faces can set its gap. The melt's height is fixed by an assumed volume for each oxide, which the added thickness mostly repeats.", "note": "This is one small glass. Its step scatters from glass to glass by 0.6 to 1.2 V, depending on the layer, so only the mean of many is a prediction. A state's shares are as our DFT code divides it among the atoms, and another division would give other shares.", "caution": "Some of these results are doubtful; see the notes after them.", "zero_of_the_shifts": "The blank only adds HfO₂ to HfO₂, which should shift nothing, yet its vacuum step lies 0.26 ± 0.05 V from that of the stack with no layer, for an unknown cause. So the zero of these shifts is unsure by about that much, and those from the blank were mostly more negative than the measured ones.", "threshold_shift_of_all_cells_V": {"mean": -0.48, "standard_error": 0.07, "cells": 128, "mean_from_the_stack_with_no_layer": -0.215}, "r2SCAN": {"vacuum_step_hafnia_less_silica_eV": -1.562, "slab_gap_eV": 4.27, "highest_filled_state_shares": {"Si": 0.01, "O": 0.95, "Hf": 0.0, "Nd": 0.04, "Sm": 0.0}, "lowest_empty_state_shares": {"Si": 0.01, "O": 0.51, "Hf": 0.15, "Nd": 0.24, "Sm": 0.08}, "threshold_shift_V": -0.132, "largest_force_left_eV_per_angstrom": 0.077, "dopants": {"Nd": {"effective_coordination_number": 5.36, "oxygen_bond_angstrom": 2.399, "share_of_its_oxygens_on_Si": 0.52, "share_of_its_oxygens_on_Hf": 0.4}, "Sm": {"effective_coordination_number": 4.66, "oxygen_bond_angstrom": 2.298, "share_of_its_oxygens_on_Si": 0.6, "share_of_its_oxygens_on_Hf": 0.3}}, "Si_O_Si_bridges": 42, "oxygens_on_one_Si": 12, "O_O_bonds": 0}, "structure_from_the_learned_potentials": {"cell_angstrom": [10.5, 10.5, 29.0], "elements": "Si O O O O O Si O O O O O Si Si O Si O O O Si O O O Si O Si Si Si O O Si Si O Si Si Si O O O Si Si O Si O O Si O O O O O Si O Si O O O O Si O Si O Si O O O O O O O O O O O O O O O Hf Hf O O O O O Hf Hf Hf Hf O O O O O O O Hf O Hf Hf O Hf O Hf Hf O O O O O Hf O O O O O O Hf O O O Hf O O Hf Hf O Hf O O Hf O Hf Hf O Hf O O O O O O Hf Hf O Nd O Nd Sm O O O O O Sm Nd Nd O Nd Nd O O O O", "tags": "11011111001111111000010010000111011000100000100000101010101000101110011111122212122121211121221121222221222111211212211212111112221221221112221111111111111111111111", "positions_angstrom": [[10.328, 1.064, 11.45], [4.697, 8.611, 14.287], [5.498, 1.942, 7.594], [5.501, 8.191, 11.752], [9.041, 1.538, 12.275], [3.839, 7.507, 9.764], [2.511, 6.767, 9.259], [8.613, 6.174, 13.919], [8.62, 5.064, 6.494], [3.021, 6.167, 7.801], [3.658, 1.371, 12.334], [6.014, 0.911, 11.323], [4.886, 8.585, 10.282], [7.301, 5.654, 13.111], [7.321, 8.58, 16.372], [4.852, 7.546, 13.087], [9.336, 7.546, 10.89], [2.45, 4.68, 5.592], [6.457, 4.384, 7.823], [3.416, 8.642, 6.055], [3.221, 0.674, 7.234], [8.269, 5.929, 9.031], [1.993, 8.897, 6.851], [6.089, 3.212, 6.772], [0.989, 7.838, 12.46], [8.752, 9.887, 7.116], [2.376, 6.126, 6.286], [6.188, 8.374, 7.606], [5.011, 3.895, 5.768], [3.906, 1.792, 9.731], [1.869, 6.415, 12.197], [4.468, 0.918, 10.99], [9.232, 0.253, 5.817], [8.671, 6.05, 10.606], [2.374, 1.587, 13.274], [0.744, 7.982, 7.378], [3.233, 3.182, 7.587], [9.786, 8.64, 7.289], [1.163, 7.615, 8.911], [7.53, 5.58, 7.61], [8.826, 3.444, 6.396], [0.48, 1.343, 7.434], [0.002, 1.269, 5.875], [3.533, 9.895, 5.025], [2.081, 5.982, 10.637], [3.462, 3.5, 5.988], [7.404, 2.807, 5.924], [4.726, 8.61, 6.989], [8.807, 0.345, 8.436], [3.287, 2.171, 5.081], [7.298, 6.029, 11.531], [3.953, 1.818, 8.136], [1.056, 1.786, 12.312], [2.821, 0.724, 5.628], [3.316, 6.994, 12.858], [9.991, 2.781, 5.468], [9.441, 2.443, 15.204], [9.069, 2.975, 7.938], [10.011, 8.504, 12.005], [6.768, 6.92, 7.188], [9.789, 1.638, 8.495], [0.836, 6.633, 6.448], [3.177, 3.21, 15.735], [7.237, 9.408, 6.942], [4.019, 9.914, 10.529], [10.385, 1.754, 9.984], [1.268, 5.32, 13.142], [3.229, 7.18, 5.374], [1.272, 0.677, 5.114], [9.602, 4.881, 11.156], [7.314, 4.069, 13.418], [6.1, 8.643, 9.215], [1.434, 7.037, 18.171], [9.023, 5.372, 20.196], [9.001, 1.78, 20.346], [10.104, 5.317, 23.926], [2.047, 5.322, 23.965], [7.615, 3.574, 22.157], [2.491, 1.854, 18.692], [0.899, 0.067, 23.546], [9.109, 0.204, 18.186], [10.141, 3.566, 21.968], [2.048, 8.816, 23.965], [9.12, 7.14, 18.085], [4.848, 5.328, 23.907], [10.421, 0.022, 19.823], [3.479, 8.821, 22.43], [10.42, 3.609, 19.833], [2.532, 5.224, 18.462], [3.749, 8.768, 20.172], [4.85, 1.828, 23.908], [1.025, 8.8, 19.958], [10.141, 7.068, 21.969], [4.89, 7.073, 21.948], [1.284, 3.536, 18.307], [3.809, 3.49, 18.453], [8.732, 5.324, 22.453], [6.664, 0.893, 14.918], [8.731, 1.824, 22.453], [0.899, 7.069, 23.547], [7.617, 7.076, 22.157], [6.14, 0.076, 23.54], [4.848, 8.826, 23.904], [2.539, 8.771, 18.442], [0.9, 3.568, 23.548], [2.361, 0.068, 22.147], [4.889, 3.572, 21.952], [1.317, 0.072, 18.197], [6.578, 7.085, 18.373], [3.75, 5.342, 20.254], [6.141, 3.575, 23.54], [6.565, 3.402, 18.195], [7.308, 5.456, 16.465], [7.288, 5.326, 23.97], [3.764, 1.782, 20.341], [2.363, 3.572, 22.15], [10.104, 8.824, 23.925], [7.71, 8.862, 18.476], [6.526, 0.193, 18.161], [2.05, 1.818, 23.965], [6.285, 8.874, 19.982], [6.141, 7.076, 23.537], [6.303, 1.794, 20.186], [2.502, 1.917, 16.563], [5.152, 7.032, 19.869], [7.742, 5.256, 18.486], [0.99, 1.786, 20.094], [3.48, 1.821, 22.433], [7.291, 1.828, 23.975], [7.613, 0.078, 22.158], [5.174, 3.542, 19.862], [7.288, 8.827, 23.971], [3.479, 5.323, 22.433], [5.162, 0.077, 19.864], [2.36, 7.071, 22.146], [8.731, 8.827, 22.451], [8.986, 8.852, 20.175], [9.022, 3.49, 18.333], [4.735, 2.751, 15.616], [4.888, 0.074, 21.952], [10.108, 1.818, 23.921], [10.139, 0.064, 21.966], [10.43, 7.063, 19.711], [7.765, 1.809, 18.79], [3.987, 6.912, 18.198], [7.171, 3.155, 15.52], [9.046, 8.841, 13.262], [4.788, 0.325, 16.093], [9.039, 7.622, 15.514], [1.046, 5.342, 19.98], [3.868, 0.178, 18.327], [2.459, 2.91, 14.225], [3.189, 8.875, 16.476], [0.27, 8.952, 15.567], [2.164, 8.651, 14.594], [9.975, 3.856, 13.132], [5.483, 6.943, 16.291], [2.15, 0.284, 14.229], [7.341, 0.106, 12.956], [0.242, 0.826, 16.096], [5.874, 6.384, 13.676], [2.93, 4.711, 16.318], [10.454, 9.951, 11.344], [6.3, 5.252, 19.972]]}, "structure_after_r2SCAN": {"cell_angstrom": [10.5, 10.5, 29.0], "elements": "Si O O O O O Si O O O O O Si Si O Si O O O Si O O O Si O Si Si Si O O Si Si O Si Si Si O O O Si Si O Si O O Si O O O O O Si O Si O O O O Si O Si O Si O O O O O O O O O O O O O O O Hf Hf O O O O O Hf Hf Hf Hf O O O O O O O Hf O Hf Hf O Hf O Hf Hf O O O O O Hf O O O O O O Hf O O O Hf O O Hf Hf O Hf O O Hf O Hf Hf O Hf O O O O O O Hf Hf O Nd O Nd Sm O O O O O Sm Nd Nd O Nd Nd O O O O", "tags": "11011111001111111000010010000111011000100000100000101010101000101110011111122212122121211121221121222221222111211212211212111112221221221112221111111111111111111111", "positions_angstrom": [[10.304, 0.899, 11.368], [4.691, 8.38, 14.19], [5.498, 1.942, 7.594], [5.501, 8.081, 11.695], [9.03, 1.374, 12.209], [3.788, 7.455, 9.798], [2.48, 6.719, 9.246], [8.623, 5.855, 13.711], [8.62, 5.064, 6.494], [3.021, 6.167, 7.801], [3.724, 1.425, 12.266], [6.045, 0.739, 11.236], [4.843, 8.543, 10.267], [7.251, 5.411, 12.952], [7.282, 8.379, 16.123], [4.837, 7.342, 12.965], [9.345, 7.341, 10.79], [2.45, 4.68, 5.592], [6.457, 4.384, 7.823], [3.416, 8.642, 6.055], [3.221, 0.674, 7.234], [8.316, 5.866, 8.978], [1.993, 8.897, 6.851], [6.089, 3.212, 6.772], [0.961, 7.698, 12.309], [8.752, 9.887, 7.116], [2.376, 6.126, 6.286], [6.188, 8.374, 7.606], [5.011, 3.895, 5.768], [3.937, 1.744, 9.719], [1.81, 6.241, 12.095], [4.498, 0.851, 10.955], [9.232, 0.253, 5.817], [8.657, 5.863, 10.55], [2.4, 1.48, 13.159], [0.744, 7.982, 7.378], [3.233, 3.182, 7.587], [9.786, 8.64, 7.289], [1.158, 7.608, 8.911], [7.53, 5.58, 7.61], [8.826, 3.444, 6.396], [0.48, 1.343, 7.434], [0.002, 1.269, 5.875], [3.533, 9.895, 5.025], [2.029, 5.823, 10.539], [3.462, 3.5, 5.988], [7.404, 2.807, 5.924], [4.726, 8.61, 6.989], [8.807, 0.345, 8.436], [3.287, 2.171, 5.081], [7.241, 5.871, 11.401], [3.953, 1.818, 8.136], [1.044, 1.519, 12.261], [2.821, 0.724, 5.628], [3.294, 6.802, 12.723], [9.991, 2.781, 5.468], [9.276, 2.263, 15.052], [9.069, 2.975, 7.938], [9.978, 8.346, 11.86], [6.768, 6.92, 7.188], [9.789, 1.638, 8.495], [0.836, 6.633, 6.448], [3.052, 3.105, 15.527], [7.237, 9.408, 6.942], [3.955, 9.854, 10.567], [10.406, 1.705, 9.972], [1.159, 5.208, 13.077], [3.229, 7.18, 5.374], [1.272, 0.677, 5.114], [9.52, 4.644, 11.085], [7.221, 3.827, 13.215], [6.057, 8.638, 9.206], [1.408, 6.878, 17.894], [8.992, 5.196, 19.914], [8.979, 1.575, 20.044], [10.082, 5.123, 23.624], [2.025, 5.129, 23.663], [7.593, 3.381, 21.855], [2.467, 1.685, 18.442], [0.877, -0.126, 23.244], [9.153, 0.07, 17.848], [10.12, 3.373, 21.667], [2.026, 8.622, 23.663], [9.106, 6.905, 17.788], [4.827, 5.135, 23.605], [10.405, -0.152, 19.537], [3.458, 8.628, 22.129], [10.387, 3.44, 19.55], [2.503, 5.064, 18.196], [3.728, 8.592, 19.877], [4.828, 1.634, 23.607], [0.992, 8.616, 19.699], [10.119, 6.875, 21.667], [4.868, 6.88, 21.646], [1.258, 3.364, 18.064], [3.785, 3.316, 18.152], [8.71, 5.131, 22.151], [6.498, 0.713, 14.732], [8.71, 1.631, 22.151], [0.878, 6.876, 23.246], [7.595, 6.883, 21.856], [6.118, -0.117, 23.239], [4.827, 8.632, 23.603], [2.511, 8.601, 18.199], [0.879, 3.374, 23.246], [2.339, -0.125, 21.845], [4.867, 3.378, 21.65], [1.328, -0.106, 17.952], [6.579, 6.91, 18.125], [3.732, 5.147, 19.972], [6.12, 3.382, 23.238], [6.538, 3.174, 17.858], [7.196, 5.254, 16.19], [7.267, 5.133, 23.668], [3.757, 1.602, 20.052], [2.342, 3.378, 21.848], [10.082, 8.631, 23.623], [7.66, 8.677, 18.211], [6.56, -0.028, 17.932], [2.029, 1.624, 23.663], [6.251, 8.677, 19.724], [6.12, 6.882, 23.235], [6.299, 1.616, 19.892], [2.397, 1.782, 16.329], [5.135, 6.83, 19.58], [7.71, 5.06, 18.175], [0.968, 1.607, 19.831], [3.459, 1.627, 22.131], [7.27, 1.634, 23.673], [7.592, -0.116, 21.857], [5.155, 3.341, 19.553], [7.267, 8.634, 23.669], [3.458, 5.13, 22.131], [5.162, -0.099, 19.562], [2.339, 6.878, 21.844], [8.71, 8.633, 22.15], [8.96, 8.68, 19.863], [8.997, 3.326, 18.065], [4.594, 2.629, 15.352], [4.866, -0.119, 21.65], [10.087, 1.625, 23.62], [10.118, -0.129, 21.664], [10.399, 6.877, 19.425], [7.753, 1.617, 18.486], [3.983, 6.693, 17.914], [6.993, 2.958, 15.292], [8.98, 8.663, 13.095], [4.521, 0.222, 15.736], [9.055, 7.388, 15.31], [1.017, 5.178, 19.709], [3.882, 0.059, 18.018], [2.285, 2.834, 14.053], [3.216, 8.683, 16.288], [0.224, 8.926, 15.345], [2.154, 8.456, 14.385], [9.895, 3.668, 13.07], [5.482, 6.857, 16.06], [2.405, 0.166, 14.134], [7.359, -0.039, 12.857], [0.155, 0.674, 15.946], [5.85, 6.172, 13.552], [2.794, 4.599, 16.092], [10.388, 9.791, 11.185], [6.276, 5.04, 19.652]]}, "notes_on_the_results": {"known_limit": "Where our DFT code holds a lanthanide's 4f shell in the core, it uses pslibrary's PAW files with an added f projector. That projector was set by agreement with VASP, so a repeat in VASP isn't wholly independent. "}, "run_times": ["melt and quench of 2 cells with the learned potential PET-MAD, 64 runs (164 atoms): 2,916 to 4,838 s each on 4 vCPUs (AMD EPYC, Intel Xeon).", "r²SCAN relaxation in our DFT code, 128 runs (164 atoms): 154 to 1,115 s each on 16 vCPUs (AMD EPYC, Intel Xeon).", "HSE06 single point in our DFT code, 4 runs (164 atoms): 474 to 1,267 s each on 16 vCPUs (AMD EPYC, Intel Xeon)."]}